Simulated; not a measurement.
{"material": "amorphous Ti₆₀Zr₂₅Al₁₅ oxide", "nominal_atomic_percent": {"Al": 5.13, "O": 65.81, "Ti": 20.51, "Zr": 8.55}, "how_its_cells_were_made": "The learned potential PET-MAD-S 1.6 cooled 6 melts of about 99 atoms (starting temperature 3300 to 3800 K) at 74 to 85 K/ps, with its pressure corrected to DFT's, to 45% of their starting temperature, and then to 300 K in a few ps. VASP, in r²SCAN+rVV10 without spin, then relaxed each glass's atoms and volume at 0 K. Springs kept the hot anions from pairing. So fast a quench leaves more disorder than a real glass has, and the composition may really crystallise or unmix.", "cells": 6, "density": {"method": "The volume that VASP's r²SCAN+rVV10 gave after the learned potential's quench.", "known_error": "It was 4% from the measured density (root mean square) in 45 oxide glasses and dense films.", "g_per_cm3": 4.31}, "thermal_conductivity": {"method": "Calculated by the harmonic theory of Allen and Feldman, in r²SCAN+rVV10 without spin, by our plane-wave PAW DFT code. That relaxed each cell's atoms again at its volume, to 0.003 eV/Å, and found its force constants by perturbation theory, at 500 eV and Γ. They were interpolated to 4×4×4 wavevectors, with the long-ranged forces of the Born charges. A mode's diffusivity sums its couplings to the others by the heat flux, and we gave that sum's delta function a Gaussian's standard deviation of 1.2 to 1.3 meV, which is four spacings of the lower half of the modes. The modes have Bose–Einstein statistics, and the structure is frozen at every temperature. Anharmonicity, the long free paths of sound waves, any electrons' heat and a film's interfaces are left out.", "known_error": "It usually reads low, and it failed its check on films. For about 55 bulk oxide glasses at room temperature, it gave a median 0.8 of the measured value, and 0.65 to 1.1 for eight in ten. About a quarter of those were measured as diffusivities, which we multiplied by our own heat capacities. For 19 oxide and nitride films the median was 0.8 too, but that range was 0.5 to 1.6, and it predicted the changes between one laboratory's films no better than assuming none. In–Zn and In–Ga–Zn oxides read 0.45 to 0.75, and no oxide of Hf or Zr could be checked. Other temperatures are nearly unchecked, and the cold values can be much lower still, as Si₃N₄'s was at 100 K.", "numerical_tests": "In tests on three to fourteen oxide cells each, other k-points, a higher cutoff or HSE06 moved the value at 300 K by under 2%. Twice the atoms moved Al₂O₃'s by 2%, and SiO₂'s by −1 ± 8%. VASP's force constants, with our own sum, agreed within 3% in two cells.", "cautions": ["Some of these results are doubtful; see the notes after them."], "at_300_k_w_per_m_k": 1.16, "its_standard_error_over_the_cells": 0.02, "by_cell_at_300_k_w_per_m_k": {"1": 1.19, "2": 1.15, "3": 1.23, "4": 1.1, "5": 1.14, "6": 1.14}, "thermal_diffusivity_at_300_k_mm2_per_s": 0.441, "by_temperature_w_per_m_k": {"100 K": 0.502, "150 K": 0.748, "200 K": 0.931, "250 K": 1.06, "300 K": 1.16, "400 K": 1.28, "500 K": 1.35, "600 K": 1.39}, "notes_on_the_results": {"cautions": ["In cell 5, some interpolated modes away from Γ are imaginary, and are left out."]}}, "minimum_thermal_conductivity": {"method": "Cahill and Pohl's formula, for comparison, with the speeds of sound from Voigt's averages of VASP's r²SCAN+rVV10 elastic constants. For those a learned potential proposed how the ions follow a strain.", "known_error": "For about 75 oxides and nitrides, the value at 300 K was a median 1.0 times the measured one, and 0.7 to 1.6 for eight in ten. Such cells' Young's moduli average about a fifth under the measured ones, so the speeds are probably a tenth low.", "longitudinal_and_transverse_speeds_km_per_s": [6.47, 3.44], "at_300_k_w_per_m_k": 1.2, "at_high_temperature_w_per_m_k": 1.5}, "thermodynamics": {"method": "Our harmonic sums over the same r²SCAN+rVV10 modes of our DFT code, at constant volume.", "known_error": "They weren't checked against measurements. They leave out anharmonicity, expansion, the glass transition and the configurational entropy.", "heat_capacity_j_per_g_k": {"100 K": 0.211, "150 K": 0.349, "200 K": 0.461, "250 K": 0.546, "300 K": 0.609, "400 K": 0.691, "500 K": 0.738, "600 K": 0.767}, "vibrational_entropy_at_300_k_j_per_k_and_mole_of_atoms": 16.8, "zero_point_energy_mev_per_atom": 75.5}, "vibrations": {"method": "Our sums over the same harmonic r²SCAN+rVV10 modes and Allen–Feldman diffusivities of our DFT code, with the cells pooled. A participation ratio is 1 where all atoms share a mode's energy equally.", "known_error": "They weren't checked against measurements. In four cells of various glasses, VASP's wavenumbers agreed within about 5 cm⁻¹ (root mean square). So small a cell describes the lowest band poorly, and overstates a localised mode's participation ratio.", "columns": ["per cent of the modes", "their mean diffusivity in mm²/s", "per cent of the conductivity at 300 K", "their mean participation ratio at Γ", "per cent of the infrared intensity at Γ, by the Born charges of every cell"], "by_wavenumber_per_cm": {"0 to 100": [4.5, 0.89, 12.4, 0.29, 0.8], "100 to 200": [15.1, 0.535, 24.2, 0.38, 4.9], "200 to 300": [17.3, 0.453, 21.9, 0.46, 14.3], "300 to 400": [16.4, 0.403, 16.6, 0.48, 20.8], "400 to 500": [14.8, 0.341, 11.0, 0.42, 22.1], "500 to 600": [12.0, 0.298, 6.5, 0.36, 15.9], "600 to 700": [8.0, 0.289, 3.5, 0.32, 10.5], "700 to 800": [6.1, 0.333, 2.4, 0.29, 5.4], "800 to 900": [4.6, 0.299, 1.3, 0.19, 4.2], "900 to 1000": [1.1, 0.235, 0.2, 0.06, 1.0], "1000 to 1100": [0.1, 0.038, 0.0, 0.02, 0.1]}}, "dielectric_response": {"method": "Perturbation theory in r²SCAN+rVV10 by our DFT code, on a shifted 2×2×2 mesh, with the ions' part from the harmonic modes at Γ. One soft mode can dominate that part in a cell, so these are medians over every cell.", "known_error": "These weren't themselves checked against measurements. In 356 oxide cells both constants were a median 2% above those of a method in VASP, whose static constant erred by about 25% against measured oxides. That one was 1.6 to 1.8 times too high for five of nine films with much La or Zr, and only 0.4 to 0.6 of the four highest measured constants, those of Nb₂O₅, SrTa₂O₆, LaLuO₃ and a bismuth borate.", "electronic_dielectric_constant": 5.01, "static_dielectric_constant": 26.7, "mean_born_charges_e": {"Al": 3.23, "O": -2.51, "Ti": 4.97, "Zr": 5.43}}, "run_times": ["r²SCAN+rVV10 relaxation, perturbation theory with a field and Allen–Feldman sums in our DFT code, 6 runs (97 to 100 atoms): 435 to 518 s each on 16 vCPUs (AMD EPYC)."]}